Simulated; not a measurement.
{"material": "amorphous Al₆₂Y₃₈ oxynitride with 25% N", "family": "amorphous high-κ oxides", "design": {"base": "Al", "second": "Y", "second_percent": 38, "third": null, "third_percent": 0, "fourth": null, "fourth_percent": 0, "nitrogen": 25}, "nominal_atomic_percent": {"Al": 26.57, "N": 14.29, "O": 42.86, "Y": 16.29}, "method": "One cell of this glass, which learned potentials quenched from the melt and DFT then relaxed. One cell's values scatter about the glass's. Springs kept the hot anions from pairing. So fast a quench leaves more disorder than a real glass has, and the composition may really crystallise or unmix. VASP then calculated the cells in r²SCAN+rVV10 at one k-point, without spin. A cell counts as relaxed if no force is over 0.15 eV/Å. A learned potential proposes how the ions follow a strain or a field, and directions in which it slides are pinned. That can leave one cell's modulus a fifth too high. The moduli are Voigt's averages, an upper bound. Neighbours are counted within 1.32 times the cation's usual distance to its three nearest anions, and their means are over the cations. The mean bond length averages each kind of bond's median. The formation energy is from the elements' crystals and molecules, whose runs had their own cutoff and k-meshes, with no correction. The electrons' responses are plain r²SCAN's. The spectrum is of independent electrons on a finer mesh, with the empty bands raised by HSE06's shift. Tauc's line is fitted where α is 30,000 to 200,000 per cm, and no gap is given where it ends well below the cells' lowest transitions. The index is at 633 nm, from ε∞ in a finite field, with that spectrum's dispersion.", "check_against_measurements": {"summary": "Against measurements on dense films and bulk glasses of oxides and oxynitrides, this method's mean error, and its root-mean-square error in a change, were: density 1% low and 5% (45 cases); Young's modulus 18% low and 21% (29 cases); index 1% high and 3% (34 cases); dielectric constant κ 3% low and 37% (76 cases); Tauc gap 13% low and 23% (31 cases, and 1 with no value). Over amorphous materials of all sorts, they were 1% high and 2% for 50 bond lengths, and 1% high and 13% for 53 coordination numbers. No formation energy or thermal conductivity was compared.", "properties": {"density": {"bar": "met", "least_change_taken_as_resolved": "12%"}, "Young's modulus": {"bar": "missed, with an error in a change of 21% (23% among films), against a bar of 11% and 64% for predicting no change", "least_change_taken_as_resolved": "26%"}, "refractive index": {"bar": "missed, with an error in a change of 4.1% among films, against a bar of 3.5% and 19% for predicting no change", "least_change_taken_as_resolved": "7%"}, "dielectric constant κ": {"bar": "missed, with an error in a change of 37% (45% among films), against a bar of 15% and 90% for predicting no change", "least_change_taken_as_resolved": "57%"}, "Tauc gap": {"bar": "missed, with an error in a change of 23%, against a bar of 9% and 39% for predicting no change", "least_change_taken_as_resolved": "26%"}, "mean bond length": {"bar": "missed, with an error in a change of 2.7% among films, against a bar of 2% and 22% for predicting no change", "least_change_taken_as_resolved": "4%"}, "mean coordination number": {"bar": "missed, with an error in a change of 13% (15% among films), against a bar of 10% and 69% for predicting no change", "least_change_taken_as_resolved": "17%"}}}, "atoms_in_the_cell": {"Al": 26, "N": 14, "O": 42, "Y": 16}, "density_g_per_cm3": 4.006, "youngs_modulus_gpa": 153.318, "mean_coordination": 5.0, "mean_bond_length_angstrom": 2.077, "formation_energy_ev_per_atom": -2.94, "bulk_modulus_gpa": 120.272, "shear_modulus_gpa": 59.539, "failures": [], "structure_from_the_learned_potential": {"cubic_cell_side_angstrom": 10.747, "positions_angstrom": {"Al": [[5.051, 7.3, 1.876], [9.203, 5.683, 10.365], [2.527, 9.31, 1.896], [10.064, 9.444, 2.76], [0.368, 7.863, 0.583], [8.161, 7.24, 2.618], [10.733, 6.544, 8.299], [7.408, 5.27, 7.63], [4.709, 0.281, 8.295], [9.727, 0.97, 4.905], [7.659, 0.646, 6.991], [10.516, 0.886, 7.704], [3.371, 7.948, 4.471], [4.59, 5.122, 9.07], [7.844, 2.988, 5.0], [1.955, 1.534, 6.261], [10.533, 10.735, 10.6], [4.04, 4.067, 2.089], [1.449, 10.392, 4.565], [10.049, 3.62, 3.485], [1.409, 5.86, 3.33], [10.391, 2.777, 0.295], [3.993, 10.195, 6.072], [8.165, 8.269, 7.492], [5.372, 1.513, 3.971], [5.449, 7.701, 6.925]], "N": [[3.544, 1.03, 7.038], [9.062, 8.298, 3.783], [6.187, 4.27, 8.64], [0.973, 2.256, 7.544], [2.561, 9.288, 5.467], [7.125, 6.918, 6.786], [8.882, 1.622, 7.912], [3.353, 3.117, 0.584], [0.17, 0.051, 5.949], [0.048, 6.531, 10.133], [9.911, 9.305, 0.907], [5.212, 5.492, 2.369], [5.074, 7.841, 5.132], [8.091, 4.399, 6.113]], "O": [[0.037, 3.039, 2.022], [4.269, 4.706, 5.745], [0.364, 5.461, 6.903], [0.197, 10.356, 8.869], [6.582, 2.714, 0.945], [4.449, 6.645, 7.964], [7.944, 8.419, 9.152], [10.063, 2.707, 4.997], [6.075, 2.838, 4.913], [8.244, 6.535, 0.933], [9.307, 1.373, 0.015], [7.627, 9.684, 6.575], [2.004, 1.344, 4.485], [7.829, 5.815, 3.586], [0.662, 3.67, 9.941], [6.599, 8.112, 2.464], [1.968, 8.706, 0.328], [8.965, 5.447, 8.586], [3.612, 8.114, 2.681], [1.112, 9.577, 3.036], [2.37, 4.562, 2.611], [1.01, 1.225, 0.309], [8.919, 3.991, 0.168], [3.389, 4.036, 8.267], [7.994, 1.161, 5.291], [10.624, 5.196, 3.933], [0.961, 6.774, 1.902], [8.302, 3.179, 3.21], [3.257, 0.113, 1.963], [2.237, 6.6, 4.693], [6.193, 1.173, 7.907], [3.958, 0.448, 9.81], [4.314, 2.472, 2.949], [9.89, 7.783, 7.174], [3.615, 5.96, 10.313], [1.758, 7.327, 8.126], [6.842, 0.295, 0.059], [9.653, 0.38, 3.254], [6.337, 0.485, 2.86], [5.16, 8.124, 0.29], [4.727, 9.337, 7.615], [5.198, 0.113, 5.037]], "Y": [[3.54, 8.031, 9.603], [4.898, 1.161, 0.938], [9.991, 3.641, 7.325], [2.387, 2.229, 9.423], [2.075, 1.975, 2.235], [8.076, 1.261, 1.884], [2.612, 5.639, 6.772], [7.287, 8.926, 0.219], [1.797, 5.123, 0.373], [0.945, 9.058, 7.173], [7.438, 2.277, 9.611], [9.289, 6.371, 5.289], [6.774, 9.392, 4.372], [7.243, 4.58, 1.73], [5.863, 5.672, 4.695], [5.01, 3.07, 6.935]]}}, "structure_relaxed_by_dft": {"cubic_cell_side_angstrom": 10.744, "positions_angstrom": {"Al": [[5.044, 7.303, 1.889], [9.212, 5.684, 10.372], [2.532, 9.31, 1.896], [10.068, 9.441, 2.752], [0.379, 7.861, 0.582], [8.157, 7.235, 2.621], [10.724, 6.548, 8.294], [7.409, 5.271, 7.64], [4.71, 0.278, 8.288], [9.709, 0.959, 4.907], [7.653, 0.631, 6.993], [10.524, 0.89, 7.682], [3.362, 7.937, 4.471], [4.589, 5.124, 9.068], [7.851, 2.981, 5.007], [1.972, 1.55, 6.252], [10.542, 10.741, 10.593], [4.032, 4.069, 2.095], [1.438, 10.389, 4.57], [10.034, 3.611, 3.483], [1.397, 5.856, 3.33], [10.395, 2.778, 0.295], [3.99, 10.193, 6.064], [8.154, 8.258, 7.477], [5.382, 1.518, 3.969], [5.445, 7.696, 6.92]], "N": [[3.546, 1.024, 7.035], [9.082, 8.283, 3.773], [6.192, 4.275, 8.653], [0.98, 2.265, 7.524], [2.557, 9.286, 5.462], [7.122, 6.906, 6.763], [8.885, 1.613, 7.9], [3.352, 3.121, 0.583], [0.159, 0.043, 5.945], [0.055, 6.541, 10.124], [9.919, 9.311, 0.899], [5.208, 5.491, 2.363], [5.065, 7.832, 5.129], [8.076, 4.394, 6.128]], "O": [[0.033, 3.028, 2.027], [4.257, 4.686, 5.743], [0.356, 5.467, 6.894], [0.227, 10.376, 8.865], [6.595, 2.71, 0.938], [4.457, 6.638, 7.964], [7.867, 8.417, 9.128], [10.023, 2.699, 4.996], [6.078, 2.841, 4.915], [8.242, 6.544, 0.931], [9.312, 1.374, 0.011], [7.625, 9.672, 6.56], [1.999, 1.341, 4.48], [7.83, 5.808, 3.583], [0.657, 3.67, 9.923], [6.595, 8.113, 2.475], [1.975, 8.709, 0.326], [8.961, 5.463, 8.594], [3.602, 8.11, 2.685], [1.116, 9.595, 3.027], [2.363, 4.559, 2.618], [1.009, 1.237, 0.313], [8.933, 3.997, 0.181], [3.393, 4.035, 8.267], [7.975, 1.15, 5.295], [10.62, 5.181, 3.936], [0.953, 6.775, 1.906], [8.288, 3.179, 3.214], [3.269, 0.114, 1.955], [2.219, 6.598, 4.696], [6.194, 1.166, 7.902], [3.965, 0.454, 9.806], [4.32, 2.477, 2.952], [9.883, 7.795, 7.186], [3.616, 5.966, 10.31], [1.758, 7.324, 8.126], [6.849, 0.293, 0.057], [9.64, 0.37, 3.258], [6.345, 0.494, 2.854], [5.157, 8.132, 0.306], [4.722, 9.331, 7.61], [5.186, 0.114, 5.022]], "Y": [[3.555, 8.031, 9.601], [4.904, 1.161, 0.938], [9.992, 3.643, 7.343], [2.388, 2.22, 9.423], [2.076, 1.968, 2.237], [8.082, 1.27, 1.874], [2.603, 5.632, 6.773], [7.283, 8.92, 0.225], [1.8, 5.111, 0.373], [0.961, 9.06, 7.183], [7.44, 2.265, 9.607], [9.288, 6.367, 5.29], [6.776, 9.408, 4.365], [7.234, 4.583, 1.721], [5.873, 5.647, 4.709], [5.012, 3.069, 6.94]]}}, "run_times": ["melt and quench on the learned potential PET-MAD-S 1.6 (with VASP's single points, to correct its pressure), 6 runs (98 atoms): 4,514 to 5,717 s each on 4 vCPUs (AMD EPYC).", "r²SCAN+rVV10 relaxation in VASP, 6 runs (98 atoms): 278 to 652 s each on 16 vCPUs (AMD EPYC).", "r²SCAN response to a field in VASP, 4 runs (98 atoms): 644 to 2,643 s each on 16 vCPUs (AMD EPYC, Intel Xeon).", "r²SCAN+rVV10 force constants in VASP, 4 runs (98 atoms): 417 to 666 s each on 16 vCPUs (AMD EPYC, Intel Xeon).", "r²SCAN+rVV10 elastic constants in VASP, 6 runs (98 atoms): 696 to 987 s each on 16 vCPUs (AMD EPYC).", "HSE06 levels in VASP, 4 runs (98 atoms): 194 to 229 s each on 16 vCPUs (AMD EPYC).", "r²SCAN optical spectrum in VASP, 4 runs (98 atoms): 600 to 851 s each on 16 vCPUs (AMD EPYC, Intel Xeon)."]}